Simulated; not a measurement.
{"formula": "Li2CrP2O7", "space_group": "P2_1", "property": "orbital make-up of the electronic states", "method": {"name": "r²SCAN+U (U = 1 eV on Cr), with Löwdin's projections of the states", "program": "our DFT code", "known_error": "In our tests on eleven compounds of Cr to Ni, VASP's U, which acts on other orbitals than our DFT code's, gave the d states 1 to 9 points more of the valence edge, in one made the lowest empty state another band's, and moved the d states' centre up by up to 0.4 eV and the anion's p down by up to 0.6 in the five where those were compared, while another choice of orbitals often changes a share by 10 to 60% of itself."}, "notes": ["Our DFT code projects the states on free atoms' orbitals, made orthogonal by Löwdin's method, and our own script averages over energy, so counts and shares are approximate.", "A shell's centre is the mean energy of the middle 80% of its filled states, over all its element's atoms, and its marks are the means around their 10% and 90% points. Its count includes its share of the bonds, so a formally empty shell has one too.", "What a shell has below the lowest energy that is counted, as in the 2s bands of N, O and F, is left out, so its count can be short.", "Energies are from the valence-band top, and states are counted down to −12 eV. A shell may have gaps between its marks, so its centre is a mean and needn't be a level. Weight in a distant band can pull a mark far out, and the centre too.", "The U lowers the filled states of the shell that it acts on and raises the empty ones, so these figures depend on its size.", "The shares of the highest filled and the lowest empty state are means over any states that are degenerate with them. Those within 0.3 eV can differ, since a flatter band nearby can outweigh that state.", "The rest of the states lies in shells that aren't named, such as most elements' outer s, or in no orbital, as between the atoms. Most metals' empty p shells aren't projected on, so their neighbours' counts and shares take in part of that weight.", "The remaining notes are on the crystal's structure and ground state.", "In our tests on oxides, the gap in r²SCAN with a U missed measured ones by 0.5 eV on average, and was about as often too wide as too narrow.", "r²SCAN+U can choose the wrong magnetic order, or give one to a crystal that really has none."], "caution": "The crystal's structure or ground state is in some doubt; see the notes after the results.", "structure": {"cell": {"a": 5.279, "b": 8.479, "c": 7.025, "beta": 110.07}, "sites": [["Li", "2a", 0.0864, 0, 0.3655], ["Li", "2a", 0.26, 0.824, 0.0988], ["Cr", "2a", 0.042, 0.1422, 0.7323], ["P", "2a", 0.3264, 0.4378, 0.0706], ["P", "2a", 0.3328, 0.3423, 0.4783], ["O", "2a", 0.1283, 0.3567, 0.8824], ["O", "2a", 0.1379, 0.4762, 0.4713], ["O", "2a", 0.2037, 0.5941, 0.1042], ["O", "2a", 0.2233, 0.1868, 0.526], ["O", "2a", 0.3323, 0.3188, 0.2511], ["O", "2a", 0.3836, 0.873, 0.383], ["O", "2a", 0.3921, 0.9532, 0.934]], "relaxed_in": "r²SCAN+U (U = 1 eV on Cr)", "starting_structure": "a calculated one from the Materials Project"}, "values": {"filled_shells": {"Cr 3d": {"electrons_per_atom": 4.4, "centre_eV": -1.45, "lower_mark_eV": -5.7, "upper_mark_eV": -0.1}, "P 3p": {"electrons_per_atom": 1.0, "centre_eV": -7.34, "lower_mark_eV": -8.8, "upper_mark_eV": -4.7}, "O 2p": {"electrons_per_atom": 4.9, "centre_eV": -5.21, "lower_mark_eV": -8.3, "upper_mark_eV": -3.1}}, "shares_within_0.3_eV_of_the_valence_band_top_percent": {"Cr 3d": 79, "O 2p": 13, "P 3p": 1, "the rest": 7}, "shares_within_0.3_eV_of_the_conduction_band_bottom_percent": {"Cr 3d": 75, "O 2p": 12, "P 3p": 2, "the rest": 11}, "shares_of_the_highest_filled_state_percent": {"Cr 3d": 77, "O 2p": 15, "the rest": 7}, "shares_of_the_lowest_empty_state_percent": {"Cr 3d": 74, "O 2p": 10, "P 3p": 3, "the rest": 12}, "other_spins_edge_below_the_valence_band_top_eV": 2.62, "other_spins_edge_above_the_conduction_band_bottom_eV": 0.75, "top_and_bottom_have_opposite_spins": false}, "ground_state": {"method": "r²SCAN+U", "program": "our DFT code", "energy_above_hull_meV_per_atom": 45, "magnetic_order": "ferromagnetic", "kind_of_order_is_decided_in_this_method": false}, "notes_on_the_results": {"notes": ["The remaining notes are on the crystal's structure and ground state.", "Another structure of this formula, one from the Materials Project in space group C2/c, lies 23 meV per atom below the crystal.", "The magnetic order is undecided, since the lowest states are too close to rank with confidence.", "The gap depends on the order: in r²SCAN+U and on the same k-points, another state, with opposed spins and no net moment, has a gap that is 0.12 eV wider.", "The electrons with a U may settle in several states, and this is the lowest that a search found in this cell."]}, "run_times": {"this_property": ["Our DFT code, r²SCAN+U single point with density of states (24 atoms, 60 k-points, 693-point k-mesh for the density of states, spin-polarised): 3.0 min on 16 vCPUs (Intel Xeon)."]}}